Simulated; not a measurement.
{"reaction": "AlCl2(NEt2) → AlCl(NEt2) + Cl", "what": "Loss of Cl from dichloro(diethylamido)aluminium as a radical, in the gas", "ligands": {"NEt2": "diethylamido"}, "about": "Each species is calculated as one uncharged molecule in vacuum, in its lowest form found, whatever its form in a real solid, liquid or vapour. Molecules are chosen to fill series, and some have never been made.", "series": ["Loss of Cl from MCl2(NEt2) as a radical, in the gas", "Loss of X from Al(NEt2)X2 as a radical, in the gas", "Loss of Cl from AlCl2Z as a radical, in the gas"], "method": {"program": "The DFT code, in Gaussian basis sets, with all electrons and scalar relativity (X2C).", "structures": "Shapes, conformers and spins were searched with the learned potential OrbMol-v2. The lowest few of each spin were then relaxed in PBE0-D3(BJ), which also gave the harmonic vibrations. That used x2c-TZVPPall on C and H, and the energies' basis on other atoms.", "energies": "Single points on those structures, each with a search for lower electronic states, in x2c-TZVPPall (quadruple zeta from K on) with added diffuse functions, and with no counterpoise correction. Open shells are unrestricted, and so is a singlet where that lowers it. Each species has the spin that is lowest in ωB97M-V, which is the main method. ωB97M(2) is a double hybrid.", "CCSD(T)": "On restricted Hartree–Fock orbitals, in x2c-TZVPPall, plus MP2's change on going to x2c-QZVPPall with added diffuse functions. Hf to Hg instead have cc-pwCVTZ-PP and cc-pwCVQZ-PP, with core potentials. The valence is correlated, with any shells just under it, and the rest is frozen. It isn't extrapolated to a complete basis.", "thermal_terms": "An ideal gas at 1 bar, of rigid rotors with PBE0-D3(BJ)'s unscaled harmonic vibrations. The entropy of modes under about 100 cm⁻¹ is damped by Grimme's formula. Only one conformer counts, so entropies and free energies of floppy molecules are rough. All the methods share these terms, and the spin–orbit shift.", "charges_and_bond_orders": "Intrinsic charges and spin populations come from the DFT code's own form of intrinsic atomic orbitals, and bond orders are Wiberg–Mayer indices in similar orbitals.", "spin_orbit_coupling": "Only degenerate radicals' first-order lowering is counted, from their PBE0 orbitals, or for a free atom from the DFT code's built-in PBE atom."}, "check_against_measurements": "This reaction counts as unchecked, as the check had too few cases like it. On 36 measured main-group bond enthalpies (nearly all to H, halogens or alkyls, and none of them to Ga or In), ωB97M-V is off by a mean of 10 kJ/mol (3.1%), and passes the marks that were set beforehand.", "check_of_the_search": "Of 139 random reactions that were searched again, with 2.5 times the effort and other random starts, 0 of 263 species and 2 of 32 saddles came out over 4 kJ/mol lower. The largest fall in a barrier was 41 kJ/mol (13%). The reaction enthalpies moved by a mean of 0.1 kJ/mol (0.04%). That leaves out 1 whose repeat hadn't ended.", "products_less_reactants": {"enthalpy_at_298_K_kJ_per_mol": {"ωB97M-V": 506.1, "PBE0-D3(BJ)": 481.7, "r²SCAN-D4": 484.8, "ωB97M(2)": 495.3, "CCSD(T)": 493.5}, "agreement": "The 5 values agree on its sign. They span 24 kJ/mol, or 5% of ωB97M-V's.", "its_parts_kJ_per_mol": {"ωB97M-V electronic energy": 513.7, "spin–orbit shift": -3.7, "PBE0-D3(BJ) zero-point energy": -6.1, "heating to 298 K": 2.1}, "PBE0-D3(BJ)_entropy_at_298_K_J_per_mol_K": 142, "ωB97M-V_Gibbs_energy_at_1_bar_kJ_per_mol": {"298 K": 464, "500 K": 434, "700 K": 404}, "D3(BJ)_dispersion's_part_of_PBE0's_value_kJ_per_mol": 5.6}, "the_broken_bond_in_PBE0-D3(BJ)": {"ligand": "Cl", "distances_Å": {"Al–Cl": 2.085}, "bond_order": 0.94, "relaxed_force_constant_N_per_m": 264, "ligand's_intrinsic_charge_e": -0.37, "ligand's_Bader_charge_e": -0.82, "electronic_energy_to_part_the_unrelaxed_fragments_kJ_per_mol": 492, "their_relaxation_afterwards_kJ_per_mol": {"the rest": -3, "the ligand": 0}}, "ceilings_on_the_rate": {"method": "A rough ceiling, as no path was searched: the equilibrium constant, times the rate at which the two products would rejoin if every collision of hard spheres 5 Å across did so, and at most kT/h. A barrier to rejoining, a change of spin or the need to line up makes the real rate lower, perhaps by powers of ten. It's the forward rate alone, in the high-pressure limit, so a small molecule at a reactor's pressure can be far slower, and a surface far faster. The rates aren't checked against measurements, and an error of 10 kJ/mol changes one 8-fold at 300 °C. The methods share their entropies, whose error can be tenfold too, and isn't in the spread.", "200 °C": {"log10_of_the_rate_per_s": {"ωB97M-V": -38.5, "PBE0-D3(BJ)": -35.8, "r²SCAN-D4": -36.1, "ωB97M(2)": -37.3, "CCSD(T)": -37.1}, "spread_across_methods_in_powers_of_ten": 2.7, "in_ωB97M-V": {"set_by": "the products' parting", "ΔH_kJ_per_mol": 506, "log10_of_the_prefactor_of_exp(−ΔH/RT)_per_s": 17.4}}, "300 °C": {"log10_of_the_rate_per_s": {"ωB97M-V": -28.7, "PBE0-D3(BJ)": -26.5, "r²SCAN-D4": -26.8, "ωB97M(2)": -27.8, "CCSD(T)": -27.6}, "spread_across_methods_in_powers_of_ten": 2.2, "in_ωB97M-V": {"set_by": "the products' parting", "ΔH_kJ_per_mol": 506, "log10_of_the_prefactor_of_exp(−ΔH/RT)_per_s": 17.4}}, "400 °C": {"log10_of_the_rate_per_s": {"ωB97M-V": -21.9, "PBE0-D3(BJ)": -20.0, "r²SCAN-D4": -20.2, "ωB97M(2)": -21.1, "CCSD(T)": -20.9}, "spread_across_methods_in_powers_of_ten": 1.9, "in_ωB97M-V": {"set_by": "the products' parting", "ΔH_kJ_per_mol": 506, "log10_of_the_prefactor_of_exp(−ΔH/RT)_per_s": 17.4}}}, "species": [{"species": "AlCl2(NEt2)", "name": "dichloro(diethylamido)aluminium", "formula": "C4H10AlCl2N", "spin": "singlet", "starts_relaxed": {"by the learned potential": 32, "by DFT, until clearly higher": 3}, "in_PBE0-D3(BJ)": {"bonds_to_the_centre": [{"ligand": "Cl", "count": 2, "distances_Å": {"Al–Cl": 2.085}, "bond_order": 0.94, "relaxed_force_constant_N_per_m": 264, "ligand's_intrinsic_charge_e": -0.37}, {"ligand": "NEt2", "count": 1, "distances_Å": {"Al–N": 1.752}, "bond_order": 0.92, "relaxed_force_constant_N_per_m": 419, "ligand's_intrinsic_charge_e": -0.34}], "angles_degrees": {"Cl–Al–Cl": [119], "Cl–Al–N": [120]}, "centre's_charge_e": {"intrinsic": 1.07, "Bader": 2.4}, "dipole_moment_D": 2.5, "highest_filled_level_eV": -6.8, "orbital_gap_eV": 5.98, "zero_point_energy_kJ_per_mol": 375.0, "entropy_at_298_K_J_per_mol_K": 438, "strongest_harmonic_infrared_bands_[cm⁻¹,km/mol]": [[608, 173], [1064, 82], [1205, 94], [1408, 67], [3126, 120]], "atoms_Å": "Al 0.000 0.000 0.000; Cl 0.120 1.783 -1.074; Cl 1.193 -0.250 1.692; C -1.394 -1.925 -2.895; C -1.927 -1.155 -1.698; N -1.091 -1.271 -0.513; C -1.231 -2.523 0.217; C -2.478 -2.585 1.083; H -0.417 -1.540 -3.192; H -1.285 -2.988 -2.676; H -2.072 -1.829 -3.746; H -2.016 -0.099 -1.965; H -2.944 -1.491 -1.464; H -0.351 -2.662 0.851; H -1.227 -3.361 -0.489; H -3.386 -2.446 0.494; H -2.552 -3.554 1.582; H -2.450 -1.808 1.850"}}, {"species": "AlCl(NEt2)", "name": "chloro(diethylamido)aluminium", "formula": "C4H10AlClN", "spin": "doublet", "⟨S²⟩_in_ωB97M-V": 0.751, "starts_relaxed": {"by the learned potential": 32, "by DFT, until clearly higher": 3}, "in_PBE0-D3(BJ)": {"bonds_to_the_centre": [{"ligand": "Cl", "count": 1, "distances_Å": {"Al–Cl": 2.125}, "bond_order": 0.96, "relaxed_force_constant_N_per_m": 218, "ligand's_intrinsic_charge_e": -0.38}, {"ligand": "NEt2", "count": 1, "distances_Å": {"Al–N": 1.782}, "bond_order": 0.97, "relaxed_force_constant_N_per_m": 362, "ligand's_intrinsic_charge_e": -0.31}], "angles_degrees": {"Cl–Al–N": [116]}, "centre's_charge_e": {"intrinsic": 0.7, "Bader": 1.61}, "centre's_intrinsic_spin_population": 0.87, "dipole_moment_D": 2.73, "highest_filled_level_eV": -5.89, "orbital_gap_eV": 3.42, "zero_point_energy_kJ_per_mol": 368.9, "entropy_at_298_K_J_per_mol_K": 415, "strongest_harmonic_infrared_bands_[cm⁻¹,km/mol]": [[512, 81], [1179, 83], [2983, 59], [2996, 64], [3126, 96]], "atoms_Å": "Al 0.000 0.000 0.000; Cl 0.975 -0.543 1.809; C -0.426 3.540 1.316; C 0.575 2.728 0.509; N -0.031 1.742 -0.373; C -0.651 2.324 -1.544; C -1.224 1.294 -2.492; H -1.110 4.099 0.676; H -1.019 2.884 1.957; H 0.093 4.260 1.953; H 1.251 2.216 1.198; H 1.199 3.404 -0.092; H -1.452 3.016 -1.252; H 0.094 2.932 -2.079; H -1.666 1.780 -3.364; H -2.008 0.701 -2.012; H -0.451 0.608 -2.850"}}, {"species": "Cl", "name": "chlorine atom", "formula": "Cl", "smiles": "[Cl]", "spin": "doublet", "⟨S²⟩_in_ωB97M-V": 0.752}], "run_times": ["search over shapes, conformers and spins, with the learned potential OrbMol-v2, 2 runs (17 to 18 atoms): 63 to 91 s each on 4 vCPUs (Intel Xeon).", "PBE0-D3(BJ) relaxations and vibrations, in the DFT code, 2 runs (17 to 18 atoms): 207 to 225 s each on 8 vCPUs (AMD EPYC).", "single points in four functionals, with PBE0's charges and bond orders, in the DFT code, 2 runs (17 to 18 atoms): 77 to 102 s each on 8 vCPUs (AMD EPYC).", "PBE0-D3(BJ) relaxations and vibrations, in the DFT code (1 atoms): 5 s on 4 vCPUs (Intel Xeon).", "single points in four functionals, with PBE0's charges and bond orders, in the DFT code (1 atoms): 7 s on 4 vCPUs (Intel Xeon).", "CCSD(T) in a triple-zeta basis, and MP2 in a quadruple-zeta one, in the DFT code, 2 runs (17 to 18 atoms): 326 to 1,093 s each on 16 vCPUs (AMD EPYC).", "CCSD(T) in a triple-zeta basis, and MP2 in a quadruple-zeta one, in the DFT code (1 atoms): 4 s on 4 vCPUs (AMD EPYC).", "PBE0-D3(BJ) single points of the two unrelaxed fragments, in the DFT code (17 atoms): 8 s on 4 vCPUs (AMD EPYC)."]}